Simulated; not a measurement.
{"formula": "Rb2NaInAs2", "space_group": "Ibam", "property": "relaxed structure and formation energy", "method": {"name": "r²SCAN+rVV10", "program": "dft"}, "notes": ["A learned potential took the relaxation's first steps, and DFT finished it. No distortion of lower symmetry was looked for, except any that an order of spins or orbitals brings, so the crystal may be unstable against one.", "The hull is built from a list of measured and predicted phases of these elements, in the same method. Most of those were relaxed by a learned potential and then loosely by DFT, which in a few left the potential's cell as it was.", "The formation energy is relative to bcc Rb, bcc Na, fcc In and grey As.", "Our list of phases has no other structure of this formula, so none was compared."], "caution": "Some of these results are doubtful; see the notes after them.", "structure": {"cell": {"a": 6.847, "b": 15.726, "c": 6.816}, "sites": [["Rb", "8j", 0.2345, 0.1748, 0], ["Na", "4a", 0, 0, 0.25], ["In", "4b", 0.5, 0, 0.25], ["As", "8j", 0.2178, 0.4034, 0]], "relaxed_in": "r²SCAN+rVV10", "before_relaxation": {"source": "a calculated one, made by putting other elements into a structure from the Materials Project or the Crystallography Open Database and relaxing it with the learned potential PET-OMat", "space_group": "Ibam", "cell": {"a": 6.971, "b": 16.078, "c": 6.957}, "sites": [["Rb", "8j", 0.2393, 0.1741, 0], ["Na", "4a", 0, 0, 0.25], ["In", "4b", 0.5, 0, 0.25], ["As", "8j", 0.2157, 0.404, 0]]}}, "values": {"formation_energy_eV_per_atom": -0.655, "energy_above_hull_meV_per_atom": 0, "cohesive_energy_eV_per_atom": 2.58, "band_gap_eV": 1.09, "gap_is_direct": false, "least_direct_gap_eV": 1.15, "density_g_per_cm3": 4.15, "volume_Å3_per_atom": 30.58, "magnetic_order": "none", "dimensions_of_bonding": 3, "is_polar": false, "nearest_neighbours_Å": {"In–As": 2.73, "Na–As": 2.99, "Rb–As": 3.53}, "neighbours": {"Rb": "5 As at 3.53 to 3.75 Å, 2 Na at 3.61 Å and 2 In at 3.71 Å [1 more As at 4.28 Å]", "Na": "4 As at 2.99 Å, 2 Na at 3.41 Å and 2 In at 3.42 Å [NaAs₄ tetrahedron, angles 100 to 119°]", "In": "4 As at 2.73 Å, 2 In at 3.41 Å and 2 Na at 3.42 Å [InAs₄ tetrahedron, angles 103 to 114°]", "As": "2 In at 2.73 Å, 2 Na at 2.99 Å and 5 Rb at 3.53 to 3.75 Å"}, "lowest_mixture_of_other_formulas": [{"formula": "Rb3InAs2", "space_group": "Ibam", "share_of_atoms": 0.667, "formation_energy_eV_per_atom": -0.586, "structure_is_from": "OQMD"}, {"formula": "Na3InAs2", "space_group": "P2_1/c", "share_of_atoms": 0.333, "formation_energy_eV_per_atom": -0.589, "structure_is_from": "the Materials Project"}], "energy_above_that_mixture_meV_per_atom": -69}, "notes_on_the_results": {"notes": ["Through its 4 As, Na shares edges with 2 Na and 2 In, and corners with 4 In. Through its 4 As, In shares edges with 2 Na and 2 In, and corners with 4 Na. That count leaves out Rb.", "The relaxed crystal is itself among the listed phases, one from OQMD.", "No moments survive from a start with parallel spins.", "The band gap is indirect, from the zone-boundary point k = (0, 1, 0) to Γ. The least direct gap lies at Γ. Here k is in the reciprocal axes of the conventional cell.", "At its size, the gap in r²SCAN+rVV10 is typically 20 to 40% too narrow, by our tests, and can be under half the real one."], "on_the_method": {"known_error": "On compounds with a large volume per atom in our tests, it missed measured formation enthalpies by 0.06 eV per atom and volumes by 1.7% on average. Its competing phases and elements may have used any of our builds. Put on one zero, their energies agreed within 0.13 meV per atom in nine of ten, but about one magnetic run in fifty ended in another state."}}, "run_times": {"relaxation_and_ground_state": ["The learned potential PET-MAD, first guess at the structure, which DFT may not use (12 atoms): 9 s on 4 vCPUs (AMD EPYC).", "r²SCAN+rVV10 single point, 2 runs (12 atoms): 21 s (32 k-points, spin-polarised) and 40 s (120 k-points) on 4 vCPUs.", "r²SCAN+rVV10 relaxation (12 atoms, 32 k-points, 5 steps): 5 s on 16 vCPUs (AMD EPYC).", "r²SCAN+rVV10 single point with band energies (12 atoms, 32 k-points, bands at 60 k-points): 17 s on 16 vCPUs (Intel Xeon).", "r²SCAN+rVV10 single point with band energies (12 atoms, 32 k-points, bands at 16 k-points): 10 s on 4 vCPUs (AMD EPYC).", "Together these used 11 vCPU-minutes."]}}